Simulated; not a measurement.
{"formula": "Co20Al3B6", "space_group": "Fm-3m", "property": "vacancy", "of": {"defect": "B vacancy", "charge": 0}, "method": {"name": "r²SCAN supercell, relaxed in a fixed cell", "program": "dft", "known_error": "In 25 pure metals the vacancy's energy was 0.3 eV from the measured one on average and up to 1.1 eV off; no alloy or metallic compound was checked, and of magnetic compounds only two oxides, whose O vacancies were 0.3 and 0.9 eV too high."}, "notes": ["It is in a ferromagnetic supercell of 116 atoms that repeats every 10.4 Å.", "In the compound the chemical potential of B is at most its element's, and wherever it is lower, the vacancy costs less by as much.", "The remaining notes are on the crystal's structure and ground state.", "r²SCAN puts the magnetic metals Cr, Fe and Co too low in energy beside many of their compounds, so one that has been made can seem unstable, most of all where that element is among its competing phases.", "r²SCAN can give a metal moments that are too large, or that the real one lacks, and can choose the wrong order."], "values": {"formation_energy_with_its_atom_put_in_its_element_eV": 1.56, "the_same_with_no_atom_moved_eV": 1.89, "element_as": "α-rhombohedral B (space group R-3m)", "change_of_net_moment_muB": 3.4}, "structure": {"cell": {"a": 10.398}, "sites": [["Co", "32f", 0.3824, 0.3824, 0.3824], ["Co", "48h", 0, 0.1719, 0.1719], ["Al", "4a", 0, 0, 0], ["Al", "8c", 0.25, 0.25, 0.25], ["B", "24e", 0.2757, 0, 0]], "relaxed_in": "r²SCAN", "starting_structure": "a calculated one from the Materials Project"}, "ground_state": {"method": "r²SCAN", "program": "dft", "energy_above_hull_meV_per_atom": 34, "magnetic_order": "ferromagnetic"}, "notes_on_the_results": {"notes": ["Relaxing moves the nearest atoms: 8 Co by 0.06 Å inwards on average.", "A learned potential (PET-OMat) gave DFT its first guess, and found no other low minimum by pushing the atoms around this vacancy."]}, "run_times": {"this_property": ["Choice of a supercell: 2 s on 16 vCPUs (AMD EPYC).", "The learned potential PET-OMat, relaxations of a supercell with a vacancy (115 atoms, 1 defect position): 39 s on 16 vCPUs (Intel Xeon).", "r²SCAN relaxation in a fixed cell, 2 runs (3×3×3 k-mesh, spin-polarised): 4.6 min (115 atoms, 4 steps) and 6.2 min (116 atoms, 5 steps) on 16 vCPUs (AMD EPYC).", "r²SCAN single point, 2 runs (spin-polarised): 34 s (29 atoms, 8×8×8 k-mesh) and 4.0 min (115 atoms, 3×3×3 k-mesh) on 16 vCPUs (AMD EPYC).", "r²SCAN single point (29 atoms, 108 k-points, spin-polarised): 47 s on 4 vCPUs (Intel Xeon).", "r²SCAN single point (115 atoms, 128 k-points, spin-polarised): 7.7 min on 32 vCPUs (AMD EPYC).", "Together these used 8.4 vCPU-hours.", "Its runs, timed or not, include those on the perfect crystal, but not any shared ones behind its element's energy."]}}